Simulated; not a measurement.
{"formula": "C12H12N2O8U", "space_group": "P-1", "property": "relaxed structure and formation energy", "method": {"name": "r²SCAN+rVV10", "program": "dft", "known_error": "On molecular and organic crystals with hydrogen in our tests, none with a Hubbard U, it put 14 formation energies 0.1 eV per atom below their measured enthalpies, and made volumes 5% too small, on average. Its competing phases and elements may have used any of our builds. Put on one zero, their energies agreed within 0.13 meV per atom in nine of ten, but about one magnetic run in fifty ended in another state."}, "notes": ["The values with spin–orbit coupling rest on a further run, with no atom moved. All the others leave it out. With Pa to Cm we haven't tested the coupling's effect on the formation energy against measurement, and it can differ much between functionals and between programs.", "The hull is built from a list of measured and predicted phases of these elements, in the same method. Most of those were relaxed by a learned potential and then loosely by DFT, which in a few left the potential's cell as it was.", "In our tests the cohesive energies of Th to Cm missed by up to 1 eV per atom.", "The formation energy leaves out zero-point energy, which matters with so much hydrogen.", "The cohesive energy is relative to free atoms, and not to free molecules.", "An organic compound can lie far above the hull and still keep, since its bonds change only over high barriers.", "The groups are judged by their atoms' distances, and leave out bonds to metals.", "A label such as H1 counts that element's sites, in the structure's order.", "The formation energy is relative to N₂ molecules, H₂ molecules, α-U, graphite and O₂ molecules.", "Our list of phases has no other structure of this formula, so none was compared.", "Uranium has no stable isotope, so this crystal is radioactive.", "In a crystal of molecules, the gap in r²SCAN+rVV10 was typically 35 to 45% narrower than by G₀W₀ in our tests.", "With spin–orbit coupling a gap in r²SCAN+rVV10 is usually too narrow, so it needn't be nearer the real one than the gap without."], "structure": {"cell": {"a": 5.521, "b": 7.062, "c": 9.684, "alpha": 105.22, "beta": 105.7, "gamma": 99.54}, "sites": [["N", "2i", 0.2515, 0.4541, 0.7202], ["H", "2i", 0.0609, 0.4599, 0.8762], ["H", "2i", 0.3505, 0.7748, 0.308], ["H", "2i", 0.3786, 0.912, 0.5836], ["H", "2i", 0.4124, 0.4266, 0.55], ["H", "2i", 0.4847, 0.2253, 0.9808], ["H", "2i", 0.4992, 0.6307, 0.8597], ["U", "1a", 0, 0, 0], ["C", "2i", 0.0151, 0.1619, 0.3063], ["C", "2i", 0.0176, 0.2434, 0.4642], ["C", "2i", 0.0425, 0.3968, 0.758], ["C", "2i", 0.1883, 0.7355, 0.3465], ["C", "2i", 0.2021, 0.8124, 0.4962], ["C", "2i", 0.2388, 0.378, 0.5762], ["O", "2i", 0.1801, 0.9741, 0.7905], ["O", "2i", 0.1935, 0.8326, 0.0492], ["O", "2i", 0.2067, 0.2262, 0.2678], ["O", "2i", 0.3771, 0.2686, 0.0412]], "relaxed_in": "r²SCAN+rVV10", "before_relaxation": {"source": "a measured one from the Crystallography Open Database", "space_group": "P-1", "cell": {"a": 5.691, "b": 7.402, "c": 9.867, "alpha": 106.56, "beta": 105.9, "gamma": 99.95}, "sites": [["N", "2i", 0.2481, 0.4555, 0.7177], ["H", "2i", 0.0509, 0.4467, 0.8509], ["H", "2i", 0.3154, 0.7753, 0.3238], ["H", "2i", 0.3384, 0.9034, 0.5734], ["H", "2i", 0.3757, 0.4182, 0.5491], ["H", "2i", 0.4136, 0.238, 0.9651], ["H", "2i", 0.4973, 0.7484, 0.8856], ["U", "1a", 0, 0, 0], ["C", "2i", 0.0181, 0.1626, 0.3048], ["C", "2i", 0.0209, 0.2442, 0.4624], ["C", "2i", 0.0437, 0.3957, 0.7517], ["C", "2i", 0.1776, 0.7376, 0.3525], ["C", "2i", 0.1909, 0.8144, 0.5004], ["C", "2i", 0.2344, 0.3788, 0.5744], ["O", "2i", 0.1702, 0.9731, 0.792], ["O", "2i", 0.1815, 0.841, 0.0486], ["O", "2i", 0.2028, 0.2271, 0.2678], ["O", "2i", 0.3784, 0.2563, 0.0454]]}}, "values": {"formation_energy_eV_per_atom": -0.715, "energy_above_hull_meV_per_atom": 179, "cohesive_energy_eV_per_atom": 5.26, "band_gap_eV": 2.67, "gap_is_direct": true, "least_direct_gap_eV": 2.67, "density_g_per_cm3": 2.69, "volume_Å3_per_atom": 9.69, "magnetic_order": "none", "formation_energy_with_spin_orbit_eV_per_atom": -0.718, "band_gap_with_spin_orbit_eV": 2.45, "least_direct_gap_with_spin_orbit_eV": 2.45, "covalent_groups_of_non_metals_per_formula_unit": {"C6H4NO2": 2, "H2O": 2}, "dimensions_of_bonding": 0, "is_polar": false, "nearest_neighbours_Å": {"H–O": 0.97, "H–C": 1.08, "C–O": 1.27, "N–C": 1.33, "C–C": 1.38, "U–O": 1.79}, "neighbours": {"N": "2 C at 1.33 Å (118° apart)", "H1, H2, H3 and H4": "1 C at 1.08 Å", "H5": "1 O at 0.97 Å, facing 1 O at 1.97 Å (O–H···O 154°)", "H6": "1 O at 1.01 Å, facing 1 N at 1.67 Å (O–H···N 167°)", "U": "8 O (2 at 1.79 and 6 at 2.44 to 2.49 Å, the nearest two 180° apart) [distorted UO₈ hexagonal bipyramid]", "C1": "2 O at 1.27 Å (120° apart) and 1 C at 1.48 Å", "C2": "3 C (1 at 1.39, 1 at 1.40 and 1 at 1.48 Å)", "C3 and C6": "1 H at 1.08 Å, 1 N at 1.33 Å and 1 C at 1.39 Å (N–C–C 123°)", "C4 and C5": "1 H at 1.08 Å and 2 C at 1.38 to 1.40 Å (C–C–C 119°)", "O1 and O3": "1 C at 1.27 Å and 1 U at 2.47 to 2.49 Å", "O2": "1 U at 1.79 Å", "O4": "2 H at 0.97 and 1.01 Å (106° apart) and 1 U at 2.44 Å"}, "lowest_mixture_of_other_formulas": [{"formula": "(NH4)4(CO3)(HCO3)2·H2O", "space_group": "Fmm2", "share_of_atoms": 0.529, "formation_energy_eV_per_atom": -0.915, "structure_is_from": "the Materials Project"}, {"formula": "C", "share_of_atoms": 0.3}, {"formula": "H2O", "space_group": "R-3", "share_of_atoms": 0.086, "formation_energy_eV_per_atom": -1.067, "structure_is_from": "the Materials Project"}, {"formula": "UO2", "space_group": "Cmce", "share_of_atoms": 0.086, "formation_energy_eV_per_atom": -3.712, "structure_is_from": "our own calculations"}], "energy_above_that_mixture_meV_per_atom": 179}, "measured": ["Measured at an unlisted temperature: a = 5.691 Å, b = 7.402 Å, c = 9.867 Å, α = 106.56°, β = 105.90° and γ = 99.95° (Gao et al., New J. Chem., 2016; COD 7055524). The relaxed volume is 8.0% smaller. In the measured cell, the relaxed fractional coordinates put every atom but H within 0.12 Å of its measured place, and every H within 0.84 Å. A measured place of H is often rough, above all where it was found with X-rays, which hardly see H and put it too near the atom that it is bonded to.", "Measured: volume 10.54 Å³/atom (296 K, diffraction).", "Measured: volume 10.22 Å³/atom (210 K, diffraction)."], "notes_on_the_results": {"notes": ["DFT reaches this structure both by itself and after a learned potential has taken the relaxation's first steps. No distortion of lower symmetry was looked for, except any that an order of spins or orbitals brings, so the crystal may be unstable against one.", "Its volume ends 8% smaller than in the measured structure from which it began. The calculation leaves out thermal and zero-point expansion.", "The strongest bonds, judged by their lengths, form separate UC₁₂O₈N₂H₁₂ groups, and the shortest contact between those is N–H at 1.67 Å. Between atoms other than H it is N–O at 2.67 Å.", "No moments survive from a start with parallel spins.", "The band gap is direct, at a point near k = (0.43, 0.37, −0.75). The conduction bands are as low at the zone-boundary point k = (0, 0.5, 0), to within 0.01 eV. Here k is in the reciprocal axes of the conventional cell."]}, "run_times": {"relaxation_and_ground_state": ["The learned potential PET-OMat, first guess at the structure, which DFT may not use (35 atoms): 35 s on 4 vCPUs (AMD EPYC).", "r²SCAN+rVV10 single point, 3 runs (35 atoms): from 4 s (24 k-points) to 13 s (36 k-points, spin-polarised) on 16 vCPUs (AMD EPYC), summing to 24 s.", "r²SCAN+rVV10 relaxation, unconverged (35 atoms, 36 k-points, 31 steps): 5.0 min on 16 vCPUs (AMD EPYC).", "r²SCAN+rVV10 relaxation, 4 runs (35 atoms): from 49 s (140 k-points, 2 steps) to 1.9 min (24 k-points, 11 steps) on 16 vCPUs (AMD EPYC), summing to 4.9 min.", "r²SCAN+rVV10 single point with band energies, 2 runs (35 atoms, 36 k-points): 16 s (bands at 114 k-points) and 16 s (bands at 69 k-points) on 16 vCPUs (AMD EPYC).", "r²SCAN+rVV10+SOC single point with band energies, 2 runs (35 atoms, 24 k-points): 18 s (bands at 12 k-points) and 20 s (with a search for the band edges over many further k-points) on 16 vCPUs (AMD EPYC).", "Together these used 3.1 vCPU-hours."]}}